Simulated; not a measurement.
{"formula": "Ba3Sc2O5I2", "space_group": "I4/mmm", "property": "relaxed structure and formation energy", "method": {"name": "r²SCAN+rVV10", "program": "dft", "known_error": "On layered crystals in our tests, it missed measured formation enthalpies by 0.08 eV per atom and volumes by 1.9% on average. Its competing phases and elements may have used any of our builds. Put on one zero, their energies agreed within 0.13 meV per atom in nine of ten, but about one magnetic run in fifty ended in another state."}, "notes": ["The values with spin–orbit coupling rest on a further run, with no atom moved. All the others leave it out.", "The hull is built from a list of measured and predicted phases of these elements, in the same method. Most of those were relaxed by a learned potential and then loosely by DFT, which in a few left the potential's cell as it was.", "In our tests the cohesive energies of 22 transition metals missed by 0.4 eV per atom on average, and a compound carries its elements' errors in proportion.", "A label such as Ba1 counts that element's sites, in the structure's order.", "Our list of phases has no other structure of this formula, so none was compared.", "The gap in r²SCAN+rVV10 is typically 20 to 30% too narrow, by our tests.", "With spin–orbit coupling a gap in r²SCAN+rVV10 is usually too narrow, so it needn't be nearer the real one than the gap without."], "values": {"formation_energy_eV_per_atom": -3.177, "energy_above_hull_meV_per_atom": 8, "cohesive_energy_eV_per_atom": 5.87, "band_gap_eV": 4.06, "gap_is_direct": true, "least_direct_gap_eV": 4.06, "density_g_per_cm3": 5.48, "volume_Å3_per_atom": 21.09, "magnetic_order": "none", "formation_energy_with_spin_orbit_eV_per_atom": -3.173, "band_gap_with_spin_orbit_eV": 3.75, "least_direct_gap_with_spin_orbit_eV": 3.75, "dimensions_of_bonding": 2, "is_polar": false, "nearest_neighbours_Å": {"Sc–O": 1.96, "Ba–O": 2.7, "Ba–I": 3.45}, "neighbours": {"Ba1": "12 O (4 at 2.99 and 8 at 3.06 Å) [BaO₁₂ cuboctahedron]", "Ba2": "4 O at 2.70 Å and 4 I at 3.45 Å [BaO₄I₄ square antiprism]", "Sc": "5 O (1 at 1.96 and 4 at 2.13 Å), 8 Ba (4 at 3.55 and 4 at 3.58 Å) and 1 I at 3.62 Å", "O1": "2 Sc at 1.96 Å (180° apart) and 4 Ba at 2.99 Å", "O2": "2 Sc at 2.13 Å (167° apart) and 4 Ba (2 at 2.70 and 2 at 3.06 Å)", "I": "4 Ba at 3.45 Å and 1 Sc at 3.62 Å"}, "shortest_distances_of_other_pairs_Å": {"Ba–Ba": 3.87, "Sc–Sc": 3.92}, "lowest_mixture_of_other_formulas": [{"formula": "Ba3Sc4O9", "space_group": "R-3", "share_of_atoms": 0.667, "formation_energy_eV_per_atom": -3.593, "structure_is_by_analogy": true}, {"formula": "Ba4OI6", "space_group": "P6_3mc", "share_of_atoms": 0.229, "formation_energy_eV_per_atom": -2.308, "structure_is_from": "the Materials Project"}, {"formula": "Ba2OI2", "space_group": "Ibam", "share_of_atoms": 0.104, "formation_energy_eV_per_atom": -2.505, "structure_is_from": "the Materials Project"}], "energy_above_that_mixture_meV_per_atom": 8}, "structure": {"cell": {"a": 4.235, "c": 28.229}, "sites": [["Ba", "2a", 0, 0, 0], ["Ba", "4e", 0, 0, 0.1372], ["Sc", "4e", 0, 0, 0.4306], ["O", "2b", 0, 0, 0.5], ["O", "8g", 0, 0.5, 0.078], ["I", "4e", 0, 0, 0.3023]], "relaxed_in": "r²SCAN+rVV10", "before_relaxation": {"source": "a calculated one, made by putting other elements into a structure from the Materials Project or the Crystallography Open Database and relaxing it with the learned potential PET-OMat", "space_group": "I4/mmm", "cell": {"a": 4.283, "c": 29.893}, "sites": [["Ba", "2a", 0, 0, 0], ["Ba", "4e", 0, 0, 0.132], ["Sc", "4e", 0, 0, 0.4337], ["O", "2b", 0, 0, 0.5], ["O", "8g", 0, 0.5, 0.075], ["I", "4e", 0, 0, 0.3093]]}}, "notes_on_the_results": {"notes": ["DFT reaches this structure both by itself and after a learned potential has taken the relaxation's first steps. No distortion of lower symmetry was looked for, except any that an order of spins or orbitals brings, so the crystal may be unstable against one.", "Through its 12 O, Ba1 shares faces with 6 Ba and 8 Sc, and corners with 12 Ba. Through its 4 O and 4 I, Ba2 shares faces with 5 Ba and 4 Sc, and corners with 8 Ba. Through its 5 O and 1 I, Sc shares faces with 8 Ba, and corners with 5 Sc (Sc–O–Sc 167 to 180°).", "The strongest bonds, judged by their lengths, form layers, and the shortest contact between those is I–I at 4.21 Å.", "The formation energy is relative to bcc Ba, hcp Sc (ferromagnetic in r²SCAN+rVV10, unlike the real metal; the moments lower that metal by about 40 meV per Sc atom), O₂ molecules and solid I₂.", "No moments survive from a start with parallel spins.", "The band gap is direct, at Γ."]}, "run_times": {"relaxation_and_ground_state": ["The learned potential PET-MAD, first guess at the structure, which DFT may not use (12 atoms): 23 s on 4 vCPUs (Intel Xeon).", "r²SCAN+rVV10 single point, 3 runs (12 atoms): from 9 s (25 k-points) to 33 s (49 k-points, spin-polarised) on 4 vCPUs, summing to 58 s.", "r²SCAN+rVV10 relaxation, 3 runs (12 atoms): from 16 s (49 k-points, 7 steps) to 28 s (243 k-points, 2 steps) on 4 vCPUs (Intel Xeon), summing to 69 s.", "r²SCAN+rVV10 single point with band energies, 2 runs (12 atoms, 49 k-points): 13 s (bands at 3 k-points) and 20 s (bands at 33 k-points) on 4 vCPUs (Intel Xeon).", "r²SCAN+rVV10+SOC single point with band energies, 2 runs (12 atoms, 25 k-points): 11 s (bands at 6 k-points) and 14 s (with a search for the band edges over many further k-points) on 16 vCPUs (Intel Xeon).", "Together these used 19 vCPU-minutes."]}}